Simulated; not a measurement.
{"formula": "NdGa6", "space_group": "P4/nbm", "property": "optical response and colour of a metal", "method": {"name": "r²SCAN", "program": "our DFT code", "known_error": "In our tests on 21 metals, its reflectance near 633 nm missed the measured one by 4 percentage points in the median, but by 19 to 28 in copper, TiN and AuAl₂, and in an earlier test by 38 in VN."}, "notes": ["The spectrum is that of independent particles, without local fields or spin–orbit coupling. The free electrons' damping isn't calculated, but taken as 0.1 eV. The transitions between bands are smeared by 0.1 eV, and their lifetimes, which would smooth peaks and dips, are left out.", "A reflectance is a flat surface's at normal incidence, and the colour is that of its mirror reflection in daylight. They and ε are means over polarisations. The film is free-standing and has that mean ε, and the sunlight is AM1.5G. The sphere is far smaller than the wavelength, and a value for a range is a mean over photon energy. The dip is the lowest clear local minimum from 390 to 750 nm, and its place is only rough.", "The 4f electrons of Nd are held in the core, so every transition from or to them is missing.", "The lowest plasmon is taken as the first energy at which ε₁ rises through zero with an ε₂ under 2, or under 5 if that zero is sharp. The strongest peak of energy loss can lie far higher. Over 8 eV ε₁ often grazes zero, so the plasmon can be many eV wide, and another zero could have counted. Its energy hasn't been tested against measurement.", "The remaining notes are on the crystal's structure and ground state.", "Nd is calculated as trivalent, with its 4f electrons held in the core, so their moment and levels are left out. Its PAW file is pslibrary's, regenerated with an added f projector that was set by agreement with VASP."], "structure": {"origin_choice": 2, "cell": {"a": 6.017, "c": 7.597}, "sites": [["Nd", "2c", 0.75, 0.25, 0], ["Ga", "4g", 0.25, 0.25, 0.1611], ["Ga", "8m", 0.0443, 0.9557, 0.3458]], "relaxed_in": "r²SCAN", "starting_structure": "a calculated one from the Materials Project"}, "values": {"unscreened_plasma_energy_of_free_electrons_eV": 4.19, "least_unscreened_plasma_energy_over_polarisations_eV": 2.5, "polarisation_of_plasmon_and_onset": "across c", "lowest_plasmon_eV": 13.97, "interband_onset_eV": null, "reflectance_percent": {"450 nm": 63, "550 nm": 62, "633 nm": 64, "650 nm": 64}, "permittivity_at_633_nm": {"ε1": 0.99, "ε2": 37}, "dip_in_reflectance": {"wavelength_nm": 480, "reflectance_percent": 62}, "interband_ε2": {"0.5 eV": 28, "0.75 eV": 33, "1 eV": 40, "1.25 eV": 48, "1.5 eV": 42, "2 eV": 36, "3 eV": 27, "5 eV": 6.0}, "colour_CIELAB": {"L*": 83, "a*": 2, "b*": -1, "C*": 2}, "sunlight_absorbed_by_an_opaque_piece_percent": 36, "daylight_through_a_10_nm_film_percent": 12, "width_of_hyperbolic_range_eV": 0.0, "absorption_of_a_small_sphere_in_water_um2_per_um3": {"400 to 700 nm": 8.4, "700 to 1350 nm": 2.6}, "mean_interband_ε2_from_800_to_2500_nm": 39}, "ground_state": {"method": "r²SCAN", "program": "our DFT code", "energy_above_hull_meV_per_atom": 0, "magnetic_order_without_4f_moments": "none"}, "notes_on_the_results": {"notes": ["The free electrons' plasma energy is 4.19 eV (4.8 across c and 2.5 along c). The plasmon is given for light polarised across c, where the crystal conducts best. That polarisation's ε₁ first rises through zero at 0.68 eV, but with an ε₂ of 45 that is too damped to count as a plasmon. The lowest zero that is sharp, or has little loss, is the plasmon at 13.97 eV.", "Up to 8 eV, the mean ε₂ of the transitions between bands has a local peak of 48 at 1.2 eV. For light polarised across c, the ε₂ of the transitions between bands is already over 1 at 0.3 eV, the lowest energy that is looked at, so no onset is given. A clear window, in which it stays under 1 just above the plasmon, is looked for only where the plasmon lies under 5 eV.", "At 633 nm, by axis, ε is −6.1 + 34i across c and 15 + 42i along c. Depending on the polarisation, it reflects 65% across c and 61% along c, a contrast of 4 points.", "The absorption of a small sphere of it in water has no strong, clear peak between 0.5 and 5 eV, but rises to 53 μm² per μm³ by 5 eV. The sphere's plasmon needs ε₁ near −3.5 and a small ε₂.", "From 1.28 eV to 2.80 eV, ε₁ is negative for one polarisation and positive for another, and that is the widest of several such stretches. But to count as hyperbolic it has to be larger in size than ε₂ in both, and no such range is 0.05 eV wide. Within that stretch it comes nearest at 2.08 eV, where ε is −6.6 + 30i across c and 11 + 41i along c."]}, "run_times": {"this_property": ["Our DFT code, r²SCAN single point with independent-particle optics (14 atoms, 200 k-points, 90 empty bands): 52 min on 4 vCPUs (AMD EPYC)."]}}